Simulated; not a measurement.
{"formula": "Rb3AsS3", "space_group": "P2_13", "property": "relaxed structure and formation energy", "method": {"name": "r²SCAN+rVV10", "program": "dft"}, "notes": ["A learned potential took the relaxation's first steps, and DFT finished it. No distortion of lower symmetry was looked for, except any that an order of spins or orbitals brings, so the crystal may be unstable against one.", "The hull is built from a list of measured and predicted phases of these elements, in the same method. Most of those were relaxed by a learned potential and then loosely by DFT, which in a few left the potential's cell as it was.", "A label such as Rb1 counts that element's sites, in the structure's order.", "The formation energy is relative to bcc Rb, grey As and orthorhombic S₈.", "The gap in r²SCAN+rVV10 is typically 20 to 30% too narrow, by our tests."], "caution": "Some of these results are doubtful; see the notes after them.", "structure": {"cell": {"a": 9.683}, "sites": [["Rb", "4a", 0.0627, 0.0627, 0.0627], ["Rb", "4a", 0.3228, 0.3228, 0.3228], ["Rb", "4a", 0.5608, 0.5608, 0.5608], ["As", "4a", 0.7742, 0.7742, 0.7742], ["S", "12b", 0.0514, 0.7411, 0.1559]], "relaxed_in": "r²SCAN+rVV10", "before_relaxation": {"source": "a guess, made by putting other elements into another crystal's structure, and relaxing or resizing it with learned potentials", "space_group": "P2_13", "cell": {"a": 9.824}, "sites": [["Rb", "4a", 0.0593, 0.0593, 0.0593], ["Rb", "4a", 0.3291, 0.3291, 0.3291], ["Rb", "4a", 0.5617, 0.5617, 0.5617], ["As", "4a", 0.7743, 0.7743, 0.7743], ["S", "12b", 0.0535, 0.7391, 0.1588]]}}, "values": {"formation_energy_eV_per_atom": -1.118, "energy_above_hull_meV_per_atom": 0, "cohesive_energy_eV_per_atom": 3.23, "band_gap_eV": 2.88, "gap_is_direct": true, "least_direct_gap_eV": 2.88, "density_g_per_cm3": 3.13, "volume_Å3_per_atom": 32.42, "magnetic_order": "none", "dimensions_of_bonding": 3, "is_polar": false, "nearest_neighbours_Å": {"As–S": 2.27, "Rb–S": 3.24}, "neighbours": {"Rb1": "6 S (3 at 3.24 and 3 at 3.41 Å)", "Rb2": "6 S (3 at 3.50 and 3 at 3.71 Å), 1 Rb at 3.99 Å and 3 As at 4.04 Å", "Rb3": "6 S (3 at 3.25 and 3 at 3.35 Å) and 1 As at 3.58 Å", "As": "3 S at 2.27 Å and 4 Rb (1 at 3.58 and 3 at 4.04 Å)", "S": "1 As at 2.27 Å and 6 Rb at 3.24 to 3.71 Å"}, "shortest_distances_of_other_pairs_Å": {"Rb–Rb": 3.84}, "lowest_mixture_of_other_formulas": [{"formula": "Rb3AsS4", "space_group": "Pnma", "share_of_atoms": 0.722, "formation_energy_eV_per_atom": -1.069, "structure_is_from": "Alexandria"}, {"formula": "Rb2S", "space_group": "Fm-3m", "share_of_atoms": 0.203, "formation_energy_eV_per_atom": -1.227, "structure_is_from": "the Materials Project"}, {"formula": "Rb3As7", "space_group": "P2_1/c", "share_of_atoms": 0.075, "formation_energy_eV_per_atom": -0.455, "structure_is_from": "the Materials Project"}], "energy_above_that_mixture_meV_per_atom": -63}, "notes_on_the_results": {"notes": ["Learned potentials relaxed some other structures of this formula and put them higher, and DFT didn't calculate them, so one may still be lower.", "No moments survive from a start with parallel spins.", "The band gap is direct, at a point near k = (0.33, 0, 0). The conduction bands are as low at a point near k = (0.22, 0.22, 0.22), to within 0.01 eV. Here k is in the reciprocal axes of the conventional cell."], "on_the_method": {"known_error": "On compounds with a large volume per atom in our tests, it missed measured formation enthalpies by 0.06 eV per atom and volumes by 1.7% on average. Its competing phases and elements may have used any of our builds. Put on one zero, their energies agreed within 0.13 meV per atom in nine of ten, but about one magnetic run in fifty ended in another state."}}, "run_times": {"relaxation_and_ground_state": ["The learned potential PET-MAD, first guess at the structure, which DFT may not use (28 atoms): 13 s on 4 vCPUs (AMD EPYC).", "r²SCAN+rVV10 single point, 2 runs (28 atoms): 14 s (54 k-points) and 36 s (3×3×3 k-mesh, spin-polarised) on 16 vCPUs (Intel Xeon).", "r²SCAN+rVV10 relaxation (28 atoms, 3×3×3 k-mesh, 5 steps): 27 s on 16 vCPUs (Intel Xeon).", "r²SCAN+rVV10 single point with band energies, 3 runs (28 atoms, 3×3×3 k-mesh): from 22 s (bands at 7 k-points) to 48 s (bands at 19 k-points) on 16 vCPUs (Intel Xeon), summing to 1.7 min.", "Together these used 49 vCPU-minutes."]}}